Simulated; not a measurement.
{"formula": "RhPt2", "space_group": "P-3m1", "property": "magnetic moments under pressure", "method": {"name": "r²SCAN, from cells of slightly less and more volume with the shape and atoms relaxed, at 0 K", "program": "dft", "known_error": "In our tests of r²SCAN on three strongly magnetic metals, the net moment's fall with pressure was within 12% of the measured one in two of them, but three times too small in YFe₂, and in 29 crystals whose d ln m/d ln V was 1 or more, another meta-GGA found no magnetic order in half, and typically differed by a factor of two in the rest."}, "notes": ["The values leave out spin–orbit coupling.", "The remaining notes are on the crystal's structure and ground state.", "The magnetic orders were compared without spin–orbit coupling, which is strong on Rh, and can change which is lowest.", "r²SCAN can give a metal moments that are too large, or that the real one lacks, and can choose the wrong order."], "caution": "Some of these results are doubtful; see the notes after them.", "values": {"log_moment_slope_with_log_volume": null, "hydrostatic_bulk_modulus_GPa": 237}, "structure": {"cell": {"a": 2.765, "c": 6.754}, "sites": [["Rh", "1a", 0, 0, 0], ["Pt", "2d", "1/3", "2/3", 0.327]], "relaxed_in": "r²SCAN", "starting_structure": "a calculated one from the Alexandria database"}, "ground_state": {"method": "r²SCAN", "program": "dft", "energy_above_hull_meV_per_atom": 17, "magnetic_order": "antiferromagnetic"}, "notes_on_the_results": {"notes": ["With 2% less and more volume (steps of 0.02 in ln V), and the shape and atoms relaxed, in the same magnetic order, the pressure changes by +4.88 and −4.61 GPa, which is a bulk modulus of 237 GPa. Each 1% of volume changes a by 0.32% and c by 0.36%.", "The integral of the spin density's size, which is 0.57 μB per atom, changes by −18.57% when squeezed and by +10.34% when stretched. Those make no single slope, as where the spin state changes. The squeezed side alone gives a d ln m/d ln V of 9.29 and the stretched side 5.17, and neither counts as a result.", "The remaining notes are on the crystal's structure and ground state.", "The crystal lies 17 meV per atom above another structure of this formula, one from Alexandria in space group Immm."]}, "run_times": {"this_property": ["r²SCAN relaxation in a fixed cell, 6 runs (6 atoms, 972 k-points, spin-polarised): from 7 s (1 step) to 19 s (3 steps) on 16 vCPUs (Intel Xeon), summing to 67 s."]}}